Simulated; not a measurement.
{"property": "XPS core-level shifts at a defect", "host": "Hf₀.₅Zr₀.₅O₂ in hafnia's polar orthorhombic form, with Hf and Zr in alternate (001) planes", "formula": "HfZrO4", "space_group": "Pc", "defect": "Si on a site of Hf next to an interstitial H", "symbol": "Si_Hf–H_i(+1)", "charge": 1, "series": ["Core-level shifts of Si in Hf₀.₅Zr₀.₅O₂ in hafnia's polar orthorhombic form, with Hf and Zr in alternate (001) planes", "Core-level shifts of the host's atoms around a guest on a site of Hf next to an interstitial H in Hf₀.₅Zr₀.₅O₂ in hafnia's polar orthorhombic form, with Hf and Zr in alternate (001) planes"], "method": "Every value is calculated by DFT, and not measured, in the plane-wave PAW program VASP 6.6.1. The cell has 144 sites, on a lattice from r²SCAN in our DFT code, with one mean-value k-point, a cutoff of 410 eV and the PAW files H, Hf_sv_GW, O, Si_GW and Zr_sv. The start is the lowest state of this charge in an earlier search of many sites, shapes and spins, in r²SCAN and HSE06. Its relaxation is in the meta-GGA r²SCAN, as a closed shell. That state's bonds, charges and core levels are used to choose at most three atoms, within 5.5 Å of the defect. On that structure, r²SCAN, the screened hybrid HSE06 and the GGA PBEsol give each one's binding energy as the difference of two total energies (ΔSCF), without and with a whole core hole. Its electron leaves the cell, the valence electrons relax, and the atoms and the other core electrons are held. The hole has no spin, and there is no spin–orbit coupling. Such an energy holds a constant of the PAW file, so only its shift is given, from a reference in the same supercell. Our own code aligns each cell with the perfect one by its far atoms' core levels, and takes out the potential of a charged defect's images, as Kumagai and Oba's point charges (Phys. Rev. B 89, 195205) in the crystal's calculated static permittivity. Bader charges are from critic2, with the smooth valence density summed in the whole density's basins, so they can differ from all-electron ones. The warm-ups start from neutral atoms' density, which in a charged cell draws a harmless warning from VASP's mixer (BRMIX).", "definitions": "A positive shift is to a higher binding energy. It's that between two peaks of one sample, with one Fermi level, in the limit of few defects. A defect that moves the Fermi level also moves all the peaks together, which isn't counted. A charged defect's own potential is counted, with no screening by free carriers or by a nearby defect of the other sign. The initial-state part is from the Kohn–Sham core level in the ground state, and the screening part is the rest, which is negative where the electrons screen the hole better than at the reference. The final state is the one that an SCF with a closed shell reached, and there are no satellites, widths or intensities. Few atoms lie beside a dilute defect, so a shift doesn't show that its peak could be seen. A small v is a vacancy.", "lab_check": "This method missed its lab check, whose mark was a mean miss of 25%. On 36 shifts of a host's atom with one or two known bonds changed, r²SCAN's mean miss was 0.63 eV, or 56% of the measured shifts' mean size (59% in HSE06 and 52% in PBEsol). Of the 34 that were measured at 0.3 eV or more, it gave 33 the right sign and 1 almost no shift, but it gave the smaller shift of Si–H in silicon the wrong sign. All are lines of O, C, Si, Ge or As, so no metal's line was checked, and none was measured at a lone defect in a bulk crystal. They are of the same bond at a surface, at an interface or in a film, where its strain, screening and charge differ. Our shift was too large in 13 of the 14 where our defect was charged (mostly O–H), and too small in 15 of the 22 where it was neutral. On 6 shifts between two forms of a guest, mostly in heavily doped or implanted samples, r²SCAN's mean miss was 2.55 eV (89%), with every sign right. Most of that miss is from two shifts in SiO₂ between forms of opposite charge, which it made about 2.5 times too large.", "known_error": "In our tests in r²SCAN, a cell about twice as large moved 35 shifts at 16 charged defects by a mean 0.02 eV (1.5% of their mean size) and at most 0.08, and 12 shifts at 6 neutral ones by a mean 0.04 eV (6%) and at most 0.15, at a deep defect in silicon. A cutoff of 600 eV with harder PAW files for the light elements moved 20 shifts by a mean 0.01 eV (0.7%). Like atoms' core levels in the perfect cells differ by up to 0.04 eV, and mostly by under 0.01, so a shift of under 0.1 eV means little. Searching 61 defects again, with three times the random moves, found a lower state at 7 of their 183 stable charges (4%).", "notes": ["H has no core level.", "In our tests on a few gas molecules, the frozen core of this PAW file for Si made Si 2p shifts about 10% larger than all-electron ΔSCF's in PySCF with bonds to F or Cl, and about 20% with bonds to O."], "lines": [{"line": "Si 2p", "atom": "Si1", "which": "the defect's own Si", "neighbours_in_r²SCAN": "6 O at 1.77 to 1.88 Å", "Bader_charge_in_r²SCAN_e": 3.2, "against": "the line of Si_Hf(0) in the same crystal", "shift_eV": {"r²SCAN": 0.19, "HSE06": 0.16, "PBEsol": 0.16}, "agreement_between_methods": "The three methods agree on the sign. They span 0.03 eV, or 18% of their mean size.", "parts_in_r²SCAN_eV": {"initial_state": 0.51, "screening": -0.32}, "alignment_and_images_included_in_r²SCAN_eV": 0.13, "reference_sites_in_r²SCAN": [{"neighbours": "4 O at 1.62 to 1.71 Å and 1 Zr at 2.93 Å", "Bader_charge_e": 3.17}]}, {"line": "O 1s", "atom": "O3", "which": "an O that is bonded to H, and is on or near a site of its own, 1.0 Å from the nearest part of the defect", "neighbours_in_r²SCAN": "1 H at 0.98 Å, 1 Si at 1.81 Å, 1 Zr at 2.58 Å and 1 Hf at 2.64 Å", "Bader_charge_in_r²SCAN_e": -1.48, "against": "the line of O on the same kind of site in the perfect crystal", "shift_eV": {"r²SCAN": 2.1, "HSE06": 2.07, "PBEsol": 1.91}, "shift_from_the_mean_line_of_all_its_sites_eV": {"r²SCAN": 1.88, "HSE06": 1.83, "PBEsol": 1.69}, "agreement_between_methods": "The three methods agree on the sign. They span 0.19 eV, or 9% of their mean size.", "parts_in_r²SCAN_eV": {"initial_state": 1.35, "screening": 0.75}, "alignment_and_images_included_in_r²SCAN_eV": 0.08, "reference_sites_in_r²SCAN": [{"share": 0.25, "neighbours": "2 Hf at 2.12 to 2.24 Å and 2 Zr at 2.15 to 2.26 Å", "Bader_charge_e": -1.34, "shift_from_the_mean_eV": 0.21}, {"share": 0.25, "neighbours": "2 Hf at 2.13 to 2.25 Å and 2 Zr at 2.13 to 2.26 Å", "Bader_charge_e": -1.34, "shift_from_the_mean_eV": 0.23}, {"is_this_atom's": true, "share": 0.25, "neighbours": "2 Hf at 2.04 to 2.13 Å and 1 Zr at 2.17 Å", "Bader_charge_e": -1.32, "shift_from_the_mean_eV": -0.22}, {"share": 0.25, "neighbours": "2 Zr at 2.04 to 2.16 Å and 1 Hf at 2.13 Å", "Bader_charge_e": -1.32, "shift_from_the_mean_eV": -0.22}]}, {"line": "O 1s", "atom": "O8", "which": "of the O at and around the defect, the one with the largest negative initial-state shift, which is on or near a site of its own, 1.9 Å from the nearest part of the defect", "neighbours_in_r²SCAN": "1 Hf at 2.01 Å and 2 Zr at 2.03 to 2.13 Å", "Bader_charge_in_r²SCAN_e": -1.28, "against": "the line of O on the same kind of site in the perfect crystal", "shift_eV": {"r²SCAN": -0.37, "HSE06": -0.4, "PBEsol": -0.33}, "shift_from_the_mean_line_of_all_its_sites_eV": {"r²SCAN": -0.14, "HSE06": -0.16, "PBEsol": -0.1}, "agreement_between_methods": "The three methods agree on the sign. They span 0.07 eV, or 19% of their mean size.", "parts_in_r²SCAN_eV": {"initial_state": -0.4, "screening": 0.03}, "alignment_and_images_included_in_r²SCAN_eV": 0.08, "reference_sites_in_r²SCAN": [{"share": 0.25, "neighbours": "2 Hf at 2.12 to 2.24 Å and 2 Zr at 2.15 to 2.26 Å", "Bader_charge_e": -1.34, "shift_from_the_mean_eV": 0.21}, {"is_this_atom's": true, "share": 0.25, "neighbours": "2 Hf at 2.13 to 2.25 Å and 2 Zr at 2.13 to 2.26 Å", "Bader_charge_e": -1.34, "shift_from_the_mean_eV": 0.23}, {"share": 0.25, "neighbours": "2 Hf at 2.04 to 2.13 Å and 1 Zr at 2.17 Å", "Bader_charge_e": -1.32, "shift_from_the_mean_eV": -0.22}, {"share": 0.25, "neighbours": "2 Zr at 2.04 to 2.16 Å and 1 Hf at 2.13 Å", "Bader_charge_e": -1.32, "shift_from_the_mean_eV": -0.22}]}], "structure_in_r²SCAN": {"shape": "One Si lies 0.47 Å from a 7-fold site of Hf, with 6 O at 1.77 to 1.88 Å and 1 H at 2.19 Å. One H lies between the sites, with 1 O at 0.98 Å. Those two atoms are 2.19 Å apart.", "largest_force_eV_per_Å": 0.03, "triplet_above_the_closed_shell_at_this_structure_and_k_point_eV": 4.62, "nearest_and_most_shifted_atoms": {"columns": "atom, x, y and z (Å from the defect's middle), Bader charge (e), and initial-state shift (eV; Hf 4f, O 1s, Si 2p and Zr 3d) from its own site in the perfect crystal, or for one of the defect's own atoms from its reference", "rows": ["Si1 0.937 0.270 0.497 +3.20 +0.51", "H2 -0.937 -0.270 -0.496 +0.67 –", "O3 -0.181 -0.876 -0.356 -1.48 +1.35", "O4 1.087 -0.714 1.965 -1.45 +0.23", "O5 2.286 -0.676 -0.273 -1.42 +0.21", "O6 1.912 1.472 1.464 -1.43 +0.39", "O7 1.369 1.419 -0.876 -1.44 +0.07", "O8 -1.281 1.424 -1.211 -1.28 -0.40", "O9 -0.518 1.205 1.239 -1.43 +0.01", "O10 -2.907 -0.774 -0.515 -1.34 +0.24", "Zr11 -2.466 0.279 -2.391 +2.65 -0.18", "Hf12 -2.175 -2.463 0.322 +2.64 +0.27", "O13 -1.520 -1.429 -3.022 -1.32 +0.12", "O14 -1.556 -1.464 2.054 -1.30 +0.23", "Zr15 2.950 0.204 2.823 +2.67 +0.08", "Zr16 0.259 -2.432 -2.370 +2.67 +0.24", "O17 -1.025 -3.587 -0.996 -1.35 +0.38", "O18 1.587 -3.355 -1.015 -1.35 +0.25", "O19 -3.466 -3.458 1.533 -1.32 +0.29", "Zr20 -2.383 -4.804 -2.253 +2.68 +0.29"]}, "references": {"Si_Hf(0)": "One Si lies between the sites, with 4 O at 1.62 to 1.71 Å and 1 Zr at 2.93 Å. A 7-fold site of Hf is empty, 1.30 Å from the Si."}, "primitive_cell_Å": ["0.0000 5.0511 0.0000", "-0.0077 0.0000 5.0781", "5.2654 0.0000 -0.0080"], "supercell_matrix": [[-2, 1, -1], [1, -2, -1], [-1, -2, 1]], "nearest_image_Å": 12.5}, "run_times": ["r²SCAN relaxation in VASP, with core levels and a triplet's single point, 2 runs (144 to 145 atoms): 950 to 960 s each on 16 vCPUs (AMD EPYC).", "r²SCAN relaxation of the perfect cell in VASP, with core levels (144 atoms): 748 s on 16 vCPUs (AMD EPYC).", "r²SCAN single point in VASP, and its Bader charges in critic2, 3 runs (144 to 145 atoms): 155 to 273 s each on 16 vCPUs (AMD EPYC, Intel Xeon).", "r²SCAN single points without a core hole and with each, in VASP, from a semilocal warm-up, 3 runs (144 to 145 atoms): 381 to 1,071 s each on 16 vCPUs (AMD EPYC, Intel Xeon).", "HSE06 single point without a core hole, in VASP, from a semilocal warm-up, 3 runs (144 to 145 atoms): 1,209 to 1,516 s each on 16 vCPUs (AMD EPYC, Intel Xeon).", "HSE06 single point with a core hole, in VASP, from a semilocal warm-up, 8 runs (144 to 145 atoms): 953 to 1,686 s each on 16 vCPUs (AMD EPYC, Intel Xeon).", "PBEsol single points without a core hole and with each, in VASP, from a semilocal warm-up, 3 runs (144 to 145 atoms): 263 to 459 s each on 16 vCPUs (AMD EPYC).", "PBEsol single point without a core hole, in VASP, from a semilocal warm-up (144 atoms): 122 s on 16 vCPUs (AMD EPYC)."]}